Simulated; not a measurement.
{"formula": "Sr6ScAl(BO3)6", "space_group": "R-3", "property": "point defect", "of": {"defect": "La on Sr's site"}, "method": {"name": "HSE06 supercell at one k-point, with the atoms held where r²SCAN left them after a search in PBEsol, and corrected for its size", "program": "VASP 6.6.1, with our DFT code for the band gap and the permittivities, and pydefect 0.10.1 for the correction"}, "notes": ["Charges from +1 to −3 were calculated, in a supercell of 128 atoms whose images lie 12.0 Å apart. There, at one mean-value k-point, away from Γ, VASP relaxed 19 defect structures with PBEsol, and then, with r²SCAN, the best at each charge that the defect held. A relaxation stops, often at its first step in the second functional, once it is predicted to gain under 4 meV more in the first or 8 meV in the second, and that gain is counted. One that runs out of steps may have up to 50 meV left. The size correction (after Kumagai and Oba) uses a static permittivity of 9.9 to 10.5 by axis.", "VASP then ran HSE06 on five of the defect's structures and on the perfect cell, with the atoms held. Those are the states that were stable in r²SCAN or might become so, with any other spin that lay lowest in PBEsol but that neither of the two could hold, and the hybrid hasn't tested any other charge. The valence-band top is the perfect cell's highest level, moved by r²SCAN's step from its k-point to the true top, and the gap of 6.9 eV is HSE06's by our DFT code.", "Where La has a partly filled d or f shell, its levels are less sure, since its structures and spins come from semilocal functionals, and a hybrid too can misplace such a shell.", "This La has its usual valence at a charge of +1, so at −1 and −3 the last electrons may be trapped on the host's atoms beside it. Only the nearest neighbours are listed, so longer bonds may be left out.", "The remaining notes are on the crystal's structure and ground state.", "The gap in r²SCAN is typically 20 to 30% too narrow, by our tests."], "caution": "Some of these results are doubtful; see the notes after them.", "structure": {"cell": {"a": 12.04, "c": 9.002}, "sites": [["Sr", "18f", 0.0401, 0.4727, 0.305], ["Sc", "3a", 0, 0, 0], ["Al", "3b", 0, 0, 0.5], ["B", "18f", 0.056, 0.1864, 0.2388], ["O", "18f", 0.0108, 0.2643, 0.1914], ["O", "18f", 0.0279, 0.8754, 0.1428], ["O", "18f", 0.0439, 0.1501, 0.3862]], "relaxed_in": "r²SCAN", "starting_structure": "a calculated one from the Materials Cloud three-dimensional crystals database, as copied in the data set Massive Atomic Diversity"}, "values": {"host_band_gap_eV": 6.89, "stable_charges": [1, -1, -3], "further_charges_may_be_stable": true, "transition_levels": [{"charges": "+1/-1", "above_valence_band_eV": 5.81, "below_conduction_band_eV": 1.08}, {"charges": "-1/-3", "above_valence_band_eV": 6.5, "below_conduction_band_eV": 0.39}]}, "ground_state": {"method": "r²SCAN", "program": "our DFT code", "energy_above_hull_meV_per_atom": 0, "magnetic_order": "none"}, "notes_on_the_results": {"notes": ["As the Fermi level rises through the gap, the defect's charge goes from +1 to −1, then −3. (+1/−1) lies 5.81 eV above the valence-band top and 1.08 eV below the conduction-band bottom. It takes more than one electron at once, but there the charge 0 lies 0.02 eV higher, so near that a negative U isn't shown. (−1/−3) lies 6.50 eV above the valence-band top and 0.39 eV below the conduction-band bottom. It takes more than one electron at once, but there the charge −2 lies 0.09 eV higher, so near that a negative U isn't shown.", "Counting from the valence-band top, the study from r²SCAN's energies, in the same gap, has (+1/0) at 5.71 eV; (0/−1) at 5.84 eV; (−1/−3) at 6.45 eV.", "At a charge of +1, it has 9 O at 2.49 to 2.74 Å and 3 B at 2.85 to 3.02 Å, where Sr had 9 O at 2.52 to 2.78 Å and 3 B at 2.87 to 3.02 Å. At a charge of −1, it has 8 O at 2.39 to 2.84 Å and 3 B at 2.65 to 3.08 Å, where Sr had 9 O at 2.52 to 2.78 Å and 3 B at 2.87 to 3.02 Å (of which 1 O is now 3.01 Å away), and lies 0.3 Å off the site. At a charge of −3, it has 7 O at 2.37 to 2.83 Å and 3 B at 2.78 to 3.00 Å, where Sr had 9 O at 2.52 to 2.78 Å and 3 B at 2.87 to 3.02 Å (of which 2 O are now 2.95 to 3.08 Å away), and lies 0.3 Å off the site.", "In the study in r²SCAN, the last electron at a charge of −3 is bound hardly more deeply, if at all, than one that traps itself in the perfect crystal, which gains 1.24 eV with its self-interaction avoided. So it may belong or pass to the host, and that charge may not be stable. HSE06 often makes so wide a gap too narrow, by a few tenths of an eV or, in the widest, by over 2 eV, so levels may lie further from one edge or both than is given, and one just inside the true gap may be missed."], "on_the_method": {"known_error": "Twenty donors' levels were 0.13 eV from measured ones on average, but the eight deeper than 0.1 eV were 0.3 off and the worst 1.2."}}, "run_times": {"this_property": ["Our DFT code, r²SCAN single point (32 atoms, 3×3×3 k-mesh): 7 s on 4 vCPUs (Intel Xeon 6975P-C).", "Our DFT code, HSE06 single point with band energies (32 atoms, 3×3×3 k-mesh, bands at 4 k-points): 2.0 min on 16 vCPUs (AMD EPYC).", "Our DFT code, r²SCAN single point with band energies (32 atoms, 4×4×4 k-mesh, bands at 4 k-points): 4 s on 16 vCPUs (AMD EPYC).", "Our DFT code, r²SCAN DFPT Γ-point phonons, permittivity and Born charges with their ground state (32 atoms, 3×3×3 k-mesh, further k-points of its own for the field's response): 55 s on 16 vCPUs (AMD EPYC).", "pydefect, finite-size charge corrections, 24 runs: 2 to 3 s each on 4 vCPUs, summing to 62 s.", "Its runs, timed or not, include those on the perfect crystal, and the semilocal search for the defect's structures."]}}